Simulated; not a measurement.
{"series": "Permittivity and gap: perovskite AZrO₃ with 1 Zn for Zr and 2 Ta for Zr in 8 formula units, in the lowest arrangement found, stress-free", "what_changes": "A", "about": "These values are gathered from the members' own records, and the series may have further members that aren't given here. A pair of members is compared in the methods that have both. The methods disagree on it if two put it in opposite orders, each by more than any stated margin, and it's otherwise too close to tell if one is within that margin. Signs are counted likewise. A percentage is null where the mean size is within the margin. Agreement between methods doesn't show that they're right.", "quantities": [{"quantity": "1000 over the mean static permittivity", "methods_and_checks": ["DFT in VASP at 0 K, in small ordered cells, from structures that the learned potential PET-MAD proposed. Each functional has its own relaxations. A ferroelectric cell's permittivity is that of one frozen domain. So a dopant or strain that makes it more polar can lower it here, and yet raise it at room temperature, by bringing the Curie point nearer. No such permittivity has a check against measurements. Of the checks against measurements that bear on such cells, r²SCAN+rVV10 passed 2 and missed 1, as the members' records say. It missed the check of changes with doping and alloying. A doped cell is one arrangement in one shape of cell, either of which can decide the sign of a change."], "members": [{"member": "Ba", "note": "As the cell repeats, its added Zn and Ta atoms form endless sheets of sites under 4 Å apart. Its own record lists a doubt.", "r²SCAN+rVV10": 18.7, "PBEsol": 15.7, "LDA": 18.4}, {"member": "Sr", "note": "As the cell repeats, its added Zn and Ta atoms form endless sheets of sites under 4 Å apart.", "r²SCAN+rVV10": 25.7, "PBEsol": 23.8, "LDA": 26.8}], "agreement": {"margin": 0.4, "all methods": {"on_each_member's_sign": {"agree": 2, "disagree": 0}, "on_each_pair's_order": {"agree": 1, "disagree": 0}}, "PBEsol against r²SCAN+rVV10": {"on_each_member's_sign": {"agree": 2, "disagree": 0}, "on_each_pair's_order": {"agree": 1, "disagree": 0}, "mean_difference": -2.45, "mean_absolute_difference_as_percent_of_the_mean_size": 11.0, "mean_absolute_difference_in_changes_between_members_as_percent_of_their_mean_size": 15.7}, "LDA against r²SCAN+rVV10": {"on_each_member's_sign": {"agree": 2, "disagree": 0}, "on_each_pair's_order": {"agree": 1, "disagree": 0}, "mean_difference": 0.4, "mean_absolute_difference_as_percent_of_the_mean_size": 3.2, "mean_absolute_difference_in_changes_between_members_as_percent_of_their_mean_size": 20.0}}}, {"quantity": "the permittivity between fields of ±1 MV/cm along the most polarisable axis", "methods_and_checks": ["DFT in VASP at 0 K, in small ordered cells, from structures that the learned potential PET-MAD proposed. Each functional has its own relaxations. For such cells it has no check against measurements. A doped cell is one arrangement in one shape of cell, either of which can decide the sign of a change."], "members": [{"member": "Ba", "note": "As the cell repeats, its added Zn and Ta atoms form endless sheets of sites under 4 Å apart. Its own record lists a doubt.", "r²SCAN+rVV10": 54.3, "PBEsol": 64.1, "LDA": 56.2}, {"member": "Sr", "note": "As the cell repeats, its added Zn and Ta atoms form endless sheets of sites under 4 Å apart.", "r²SCAN+rVV10": 39.9, "PBEsol": 43.9, "LDA": 38.9}], "agreement": {"margin": 1.6, "all methods": {"on_each_member's_sign": {"agree": 2, "disagree": 0}, "on_each_pair's_order": {"agree": 1, "disagree": 0}}, "PBEsol against r²SCAN+rVV10": {"on_each_member's_sign": {"agree": 2, "disagree": 0}, "on_each_pair's_order": {"agree": 1, "disagree": 0}, "mean_difference": 6.9, "mean_absolute_difference_as_percent_of_the_mean_size": 14.6, "mean_absolute_difference_in_changes_between_members_as_percent_of_their_mean_size": 40.3}, "LDA against r²SCAN+rVV10": {"on_each_member's_sign": {"agree": 2, "disagree": 0}, "on_each_pair's_order": {"agree": 1, "disagree": 0}, "mean_difference": 0.45, "mean_absolute_difference_as_percent_of_the_mean_size": 3.1, "mean_absolute_difference_in_changes_between_members_as_percent_of_their_mean_size": 20.1}}}, {"quantity": "the gap, in eV", "methods_and_checks": ["DFT in VASP at 0 K, in small ordered cells, from structures that the learned potential PET-MAD proposed. Each functional has its own relaxations, but for the hybrids and any G₀W₀, which are on the r²SCAN+rVV10 structures. Of the checks against measurements that bear on such cells, HSE06 passed 1 and missed none, as the members' records say. A doped cell is one arrangement in one shape of cell, either of which can decide the sign of a change."], "members": [{"member": "Ba", "note": "As the cell repeats, its added Zn and Ta atoms form endless sheets of sites under 4 Å apart. Its own record lists a doubt.", "r²SCAN+rVV10": 2.83, "PBEsol": 2.34, "LDA": 2.23, "HSE06": 3.98, "dielectric-dependent hybrid": 4.27}, {"member": "Sr", "note": "As the cell repeats, its added Zn and Ta atoms form endless sheets of sites under 4 Å apart.", "r²SCAN+rVV10": 3.01, "PBEsol": 2.55, "LDA": 2.45, "HSE06": 4.22, "dielectric-dependent hybrid": 4.62}], "agreement": {"margin": 0.02, "all methods": {"on_each_member's_sign": {"agree": 2, "disagree": 0}, "on_each_pair's_order": {"agree": 1, "disagree": 0}}, "PBEsol against r²SCAN+rVV10": {"on_each_member's_sign": {"agree": 2, "disagree": 0}, "on_each_pair's_order": {"agree": 1, "disagree": 0}, "mean_difference": -0.475, "mean_absolute_difference_as_percent_of_the_mean_size": 16.3, "mean_absolute_difference_in_changes_between_members_as_percent_of_their_mean_size": 16.7}, "LDA against r²SCAN+rVV10": {"on_each_member's_sign": {"agree": 2, "disagree": 0}, "on_each_pair's_order": {"agree": 1, "disagree": 0}, "mean_difference": -0.58, "mean_absolute_difference_as_percent_of_the_mean_size": 19.9, "mean_absolute_difference_in_changes_between_members_as_percent_of_their_mean_size": 22.2}, "HSE06 against r²SCAN+rVV10": {"on_each_member's_sign": {"agree": 2, "disagree": 0}, "on_each_pair's_order": {"agree": 1, "disagree": 0}, "mean_difference": 1.18, "mean_absolute_difference_as_percent_of_the_mean_size": 40.4, "mean_absolute_difference_in_changes_between_members_as_percent_of_their_mean_size": 33.3}, "dielectric-dependent hybrid against r²SCAN+rVV10": {"on_each_member's_sign": {"agree": 2, "disagree": 0}, "on_each_pair's_order": {"agree": 1, "disagree": 0}, "mean_difference": 1.52, "mean_absolute_difference_as_percent_of_the_mean_size": 52.2, "mean_absolute_difference_in_changes_between_members_as_percent_of_their_mean_size": 94.4}}}]}